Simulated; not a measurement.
{"formula": "TiPd2Zn", "space_group": "Pmmn", "property": "electric field gradients and quadrupole couplings", "method": {"name": "r²SCAN", "program": "our DFT code", "known_error": "In our tests on 74 crystals, 83 quadrupole couplings of various elements lay typically 10% from the measured ones, and within 25% four times in five, though small ones can be far off."}, "notes": ["The gradients are for atoms at rest. Vzz is the tensor's principal value of largest size. A coupling is the size of eQVzz/h, for the isotope's tabulated quadrupole moment Q (Stone, IAEA, INDC(NDS)-0833, 2021).", "The gradient at Pd is what is left of large parts that cancel. In our repeats of gradients over 0.3 × 10²¹ V/m² that passed our other checks, our DFT code's and VASP's sizes differed by over a quarter at 3 of 36 sites of Pd and 12 of 55 of Pt."], "caution": "Some of these results are doubtful; see the notes after them.", "structure": {"origin_choice": 2, "cell": {"a": 4.535, "b": 5.577, "c": 4.612}, "sites": [["Ti", "2a", 0.25, 0.25, 0.1752], ["Pd", "4e", 0.25, 0.5005, 0.6892], ["Zn", "2b", 0.25, 0.75, 0.1943]], "relaxed_in": "r²SCAN", "starting_structure": "a calculated one from the Alexandria database"}, "values": {"sites": {"Ti": {"Vzz_1e21_V_per_m2": 0.65, "asymmetry": 0.7, "isotope": "49Ti", "quadrupole_coupling_size_MHz": 3.9, "highest_NQR_line_MHz": 0.793}, "Pd": {"Vzz_1e21_V_per_m2": 2.49, "asymmetry": 0.46, "isotope": "105Pd", "quadrupole_coupling_size_MHz": 39.7, "highest_NQR_line_MHz": 11.5}, "Zn": {"Vzz_1e21_V_per_m2": 1.74, "asymmetry": 0.14, "Vzz_axis": "along b (towards a neighbouring Ti)", "isotope": "67Zn", "quadrupole_coupling_size_MHz": 5.13, "highest_NQR_line_MHz": 1.53}}}, "ground_state": {"method": "r²SCAN", "program": "our DFT code", "energy_above_hull_meV_per_atom": 9, "magnetic_order": "none"}, "notes_on_the_results": {"notes": ["At Ti and Pd, a coarser mesh of k-points may change the gradient by up to a quarter, or by 0.04 × 10²¹ V/m² where it is small.", "The remaining notes are on the crystal's structure and ground state.", "The crystal lies 9 meV per atom above another structure of this formula, one from Alexandria in space group I4/mmm."]}, "run_times": {"this_property": ["Our DFT code, r²SCAN single point with electric field gradients, 2 runs (8 atoms): 17 s (1,584 k-points) and 26 s (3,380 k-points) on 16 vCPUs (AMD EPYC)."]}}